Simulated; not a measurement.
{"formula": "K2NaNpO5", "space_group": "Immm", "property": "electric field gradients and quadrupole couplings", "method": {"name": "r²SCAN", "program": "dft", "known_error": "In our tests on 74 crystals, 83 quadrupole couplings of various elements lay typically 10% from the measured ones, and within 25% four times in five, though small ones can be far off."}, "notes": ["The gradients are for atoms at rest. Vzz is the tensor's principal value of largest size. A coupling is the size of eQVzz/h, for the isotope's tabulated quadrupole moment Q (Stone, IAEA, INDC(NDS)-0833, 2021). A site's number counts its element's sites in the structure's order. The gradients are calculated with harder PAW data than usual, which can change the gradients at elements other than Np by about a tenth.", "Spin–orbit coupling is left out, which can move the gradients at and beside Np. In our tests it moved some heavy elements' by next to nothing, and Bi's in Bi₂Se₃ by over half.", "The remaining notes are on the crystal's structure and ground state.", "Where empty 5f levels set the gap, that in r²SCAN can be far narrower than a hybrid functional's, and we haven't tested it against measurement.", "With spin–orbit coupling a gap in r²SCAN is usually too narrow, so it needn't be nearer the real one than the gap without."], "caution": "Some of these results are doubtful; see the notes after them.", "structure": {"cell": {"a": 4.282, "b": 5.908, "c": 12.493}, "sites": [["K", "4i", 0, 0, 0.2787], ["Na", "2b", 0, 0.5, 0.5], ["Np", "2d", 0.5, 0, 0.5], ["O", "2c", 0.5, 0.5, 0], ["O", "8l", 0, 0.2696, 0.1112]], "relaxed_in": "r²SCAN", "starting_structure": "a calculated one from the Alexandria database"}, "values": {"sites": {"K": {"Vzz_1e21_V_per_m2": -3.44, "asymmetry": 0.14, "isotope": "39K", "quadrupole_coupling_size_MHz": 5.02, "highest_NQR_line_MHz": 2.52}, "Na": {"Vzz_1e21_V_per_m2": 0.81, "asymmetry": 0.18, "isotope": "23Na", "quadrupole_coupling_size_MHz": 2.03, "highest_NQR_line_MHz": 1.02}, "Np": {"Vzz_1e21_V_per_m2": -52.7, "asymmetry": 0.09, "Vzz_axis": "along a (towards a neighbouring O)"}, "O1": {"Vzz_1e21_V_per_m2": 3.38, "asymmetry": 0.68, "isotope": "17O", "quadrupole_coupling_size_MHz": 2.09, "highest_NQR_line_MHz": 0.583}, "O2": {"Vzz_1e21_V_per_m2": 2.98, "asymmetry": 0.9, "isotope": "17O", "quadrupole_coupling_size_MHz": 1.84, "highest_NQR_line_MHz": 0.495}}}, "ground_state": {"method": "r²SCAN", "program": "dft", "energy_above_hull_meV_per_atom": 98, "magnetic_order": "none"}, "notes_on_the_results": {"notes": ["Where the asymmetry is near 1, Vzz's sign and axis say little."]}, "run_times": {"this_property": ["r²SCAN single point with electric field gradients (9 atoms, 243 k-points, 800 eV cutoff): 67 s on 4 vCPUs (Intel Xeon)."]}}